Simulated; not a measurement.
{"formula": "PrOI", "space_group": "P4/nmm", "property": "infrared spectrum", "method": {"name": "r²SCAN+rVV10, from the harmonic vibrations at Γ and the Born charges, with the response to a field in r²SCAN", "program": "our DFT code", "known_error": "In our tests of r²SCAN on 200 measured infrared and Raman lines of 41 crystals, half of the frequencies were within 1.6% and nine in ten within 7%, soft ones worst, but no intensity was compared with a measurement; none of those tests used our PAW files with 4f in the core."}, "notes": ["By symmetry, the optical modes are 2A1g + B1g + 3Eg, seen in Raman spectra alone; and 2A2u + 2Eu, seen in infrared spectra alone.", "Only a few kinds of bond are examined in naming a mode's motion, so it may also stretch others.", "The lines are at their harmonic, transverse frequencies. Stability away from Γ wasn't calculated. Intensities are areas, averaged over directions and for a mole of the formula as it's written. A relative one has the largest as 100, and is null where symmetry forbids the line. Brackets give the direction of the field that is absorbed. Only the main shares of the kinetic energy are given.", "The values leave out spin–orbit coupling.", "The remaining notes are on the crystal's structure and ground state.", "Pr is calculated as trivalent, with its 4f electrons held in the core, so their moment and levels are left out. Its PAW file is pslibrary's, regenerated with an added f projector that was set by agreement with VASP.", "Pr's filled 4f level can really lie above the anions' bands, and narrow the gap greatly.", "The gap in r²SCAN+rVV10 is usually too narrow, unless a real 4f level lies inside it.", "With spin–orbit coupling a gap in r²SCAN+rVV10 is usually too narrow, so it needn't be nearer the real one than the gap without.", "The ground state's values with spin–orbit coupling are our DFT code's without it, plus the changes that VASP finds in r²SCAN, since our DFT code can't add it with our PAW files that hold 4f electrons in the core."], "caution": "The crystal's structure or ground state is in some doubt; see the notes after the results.", "structure": {"origin_choice": 2, "cell": {"a": 4.107, "c": 9.202}, "sites": [["Pr", "2c", 0.25, 0.25, 0.1282], ["O", "2a", 0.75, 0.25, 0], ["I", "2c", 0.25, 0.25, 0.668]], "relaxed_in": "r²SCAN+rVV10", "starting_structure": "a measured one from the Crystallography Open Database"}, "values": {"infrared_active_lines": 4, "strongest_line_cm-1": 345, "its_intensity_km_per_mol": 1333, "total_intensity_km_per_mol": 1788, "highest_polar_longitudinal_frequency_cm-1": 536, "lines": [{"frequency_cm-1": 62, "symmetry": "Eg", "relative_intensity": null, "raman_active": true, "kinetic_energy": "I 98%"}, {"frequency_cm-1": 75, "symmetry": "Eu (⊥ c)", "relative_intensity": 6, "raman_active": false, "kinetic_energy": "I 55%, Pr 42%"}, {"frequency_cm-1": 91, "symmetry": "A1g", "relative_intensity": null, "raman_active": true, "kinetic_energy": "I 96%"}, {"frequency_cm-1": 105, "symmetry": "A2u (∥ c)", "relative_intensity": 1, "raman_active": false, "kinetic_energy": "I 55%, Pr 43%"}, {"frequency_cm-1": 128, "symmetry": "Eg", "relative_intensity": null, "raman_active": true, "kinetic_energy": "Pr 97%"}, {"frequency_cm-1": 189, "symmetry": "A1g", "relative_intensity": null, "raman_active": true, "kinetic_energy": "Pr 96%"}, {"frequency_cm-1": 345, "symmetry": "Eu (⊥ c)", "relative_intensity": 100, "raman_active": false, "kinetic_energy": "O 91%", "motion": "stretches Pr–O"}, {"frequency_cm-1": 353, "symmetry": "B1g", "relative_intensity": null, "raman_active": true, "kinetic_energy": "O 100%", "motion": "stretches Pr–O"}, {"frequency_cm-1": 468, "symmetry": "Eg", "relative_intensity": null, "raman_active": true, "kinetic_energy": "O 99%", "motion": "stretches Pr–O"}, {"frequency_cm-1": 478, "symmetry": "A2u (∥ c)", "relative_intensity": 27, "raman_active": false, "kinetic_energy": "O 92%", "motion": "stretches Pr–O"}]}, "ground_state": {"method": "r²SCAN+rVV10", "program": "our DFT code", "energy_above_hull_meV_per_atom": 0, "magnetic_order_without_4f_moments": "none"}, "notes_on_the_results": {"notes": ["The Born charges, as means over directions and each element's atoms, are 3.99 for Pr, −2.76 for O and −1.23 for I. A line's dipole needn't follow from the mean Born charges, since their principal values run from −1.41 to −0.88 for I.", "The remaining notes are on the crystal's structure and ground state.", "The ground state's band edges weren't searched for again with spin–orbit coupling, so its gap with that may be too wide."]}, "run_times": {"this_property": ["Our DFT code, r²SCAN+rVV10 finite-difference Γ-point phonons with their ground state (6 atoms, 64 k-points): 76 s on 16 vCPUs (AMD EPYC).", "Our DFT code, r²SCAN DFPT permittivity and Born charges with their ground state (6 atoms, 64 k-points, 64-point k-mesh for the field's response in a reduced basis, 384-point k-mesh for the sum of the electric susceptibility): 1.8 min on 4 vCPUs (AMD EPYC).", "Together these used 27 vCPU-minutes."]}}